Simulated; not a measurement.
{"formula": "Zn2Mn2Nb2O9", "space_group": "P-3c1", "property": "relaxed structure and formation energy", "method": {"name": "r²SCAN+U (U = 1.7 eV on Mn)", "program": "dft", "known_error": "On oxides and halides with a U in our tests, it missed measured formation enthalpies by 0.03 eV per atom and volumes by 1% on average. Its competing phases and elements may have used any of our builds. Put on one zero, their energies agreed within 0.13 meV per atom in nine of ten, but about one magnetic run in fifty ended in another state."}, "notes": ["A learned potential took the relaxation's first steps, and DFT finished it. No distortion of lower symmetry was looked for, except any that an order of spins or orbitals brings, so the crystal may be unstable against one.", "The hull is built from a list of measured and predicted phases of these elements, in the same method. Most of those were relaxed by a learned potential and then loosely by DFT, which in a few left the potential's cell as it was.", "The energies of the metals with a U, and of O₂, F₂ and Cl₂, each have a shift that is fitted to measured formation enthalpies.", "A label such as O1 counts that element's sites, in the structure's order.", "The formation energy is relative to hcp Zn, Mn's fitted energy, bcc Nb and O₂'s fitted energy.", "Our list of phases has no other structure of this formula, so none was compared.", "In our tests on oxides of divalent Mn or Ni, the gap in r²SCAN with a U was mostly too narrow, by up to 1.8 eV.", "r²SCAN+U can choose the wrong magnetic order, or give one to a crystal that really has none."], "structure": {"cell": {"a": 5.235, "c": 14.379}, "sites": [["Zn", "4d", "1/3", "2/3", 0.2051], ["Mn", "4d", "1/3", "2/3", 0.4856], ["Nb", "4c", 0, 0, 0.1417], ["O", "6f", 0.2871, 0, 0.25], ["O", "12g", 0.0261, 0.3382, 0.5864]], "relaxed_in": "r²SCAN+U (U = 1.7 eV on Mn)", "before_relaxation": {"source": "a calculated one from the Materials Project", "space_group": "P-3c1", "cell": {"a": 5.323, "c": 14.586}, "sites": [["Zn", "4d", "1/3", "2/3", 0.2067], ["Mn", "4d", "1/3", "2/3", 0.4856], ["Nb", "4c", 0, 0, 0.141], ["O", "6f", 0.2865, 0, 0.25], ["O", "12g", 0.0257, 0.3371, 0.5856]]}}, "values": {"formation_energy_eV_per_atom": -2.424, "energy_above_hull_meV_per_atom": 21, "band_gap_eV": 2.24, "gap_is_direct": false, "least_direct_gap_eV": 2.5, "density_g_per_cm3": 5.55, "volume_Å3_per_atom": 11.38, "magnetic_order": "antiferromagnetic", "kind_of_order_is_decided_in_this_method": true, "net_moment_μB_per_formula_unit": 0.0, "dimensions_of_bonding": 3, "is_polar": false, "nearest_neighbours_Å": {"Nb–O": 1.88, "Zn–O": 1.99, "Mn–O": 2.14}, "neighbours": {"Zn": "6 O (3 at 1.99 and 3 at 2.39 Å) [ZnO₆ octahedron, uneven bonds, angles 74 to 110°]", "Mn": "6 O (3 at 2.14 and 3 at 2.21 Å) [MnO₆ octahedron, angles 82 to 99°]", "Nb": "6 O (3 at 1.88 and 3 at 2.16 Å) [NbO₆ octahedron, uneven bonds, angles 74 to 103°]", "O1": "2 Zn at 1.99 Å and 2 Nb at 2.16 Å", "O2": "1 Nb at 1.88 Å, 2 Mn at 2.14 and 2.21 Å and 1 Zn at 2.39 Å"}, "shortest_distances_of_other_pairs_Å": {"Mn–Mn": 3.05, "Nb–Nb": 3.12, "Zn–Mn": 3.16, "Zn–Nb": 3.16, "Zn–Zn": 3.29, "Mn–Nb": 3.53}, "lowest_mixture_of_other_formulas": [{"formula": "MnNb2O6", "space_group": "Pbcn", "share_of_atoms": 0.4, "formation_energy_eV_per_atom": -2.861, "structure_is_from": "the Materials Project"}, {"formula": "Mn4Nb2O9", "space_group": "P-3c1", "share_of_atoms": 0.333, "formation_energy_eV_per_atom": -2.533, "structure_is_from": "the Materials Project"}, {"formula": "ZnO", "space_group": "P6_3mc", "share_of_atoms": 0.267, "formation_energy_eV_per_atom": -1.71, "structure_is_from": "the Materials Project"}], "energy_above_that_mixture_meV_per_atom": 21}, "measured": ["Measured on Mn2Nb2Zn2O9 (P3c1): volume 11.46 Å³/atom (diffraction)."], "notes_on_the_results": {"notes": ["Through its 6 O, Zn shares a face with 1 Mn, edges with 3 Nb, and corners with 3 Zn (Zn–O–Zn 112°), 3 Mn and 3 Nb. Through its 6 O, Mn shares a face with 1 Zn, edges with 3 Mn, and corners with 3 Zn and 6 Nb. Through its 6 O, Nb shares a face with 1 Nb, edges with 3 Zn, and corners with 3 Zn and 6 Mn.", "The relaxed crystal is itself among the listed phases, one from the Materials Project, and the Materials Project or the COD lists a sample in its space group.", "Occupations of the d shells' natural orbitals, out of 1 for each spin, with U = 1.7 eV on Mn: Mn, majority 0.99 × 3, 0.98 × 2 and minority 0.09 × 2, 0.03 × 3.", "The band gap is indirect, from K to Γ. The least direct gap lies at a point near k = (0, 0, 0.06). Here k is in the reciprocal axes of the conventional cell."]}, "run_times": {"relaxation_and_ground_state": ["The learned potential PET-OMat, first guess at the structure, which DFT may not use (30 atoms): 12 s on 4 vCPUs (AMD EPYC).", "r²SCAN+U single point, 4 runs (30 atoms, 36 k-points, spin-polarised): from 12 s to 23 s (both of those: light settings) on 4 vCPUs (AMD EPYC), summing to 71 s.", "r²SCAN+U single point, 8 runs (spin-polarised): from 9 s (30 atoms, 36 k-points, light settings) to 35 s (30 atoms, 144 k-points) on 16 vCPUs, summing to 2.3 min.", "r²SCAN+U relaxation, 2 runs (30 atoms, 36 k-points, spin-polarised, 6 steps): 19 to 20 s each on 16 vCPUs (AMD EPYC).", "r²SCAN+U single point with band energies, 3 runs (30 atoms, 144 k-points, spin-polarised): from 28 s (bands at 9 k-points) to 51 s (bands at 49 k-points) on 16 vCPUs (AMD EPYC), summing to 1.9 min.", "Together these used 82 vCPU-minutes."]}}